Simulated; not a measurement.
{"formula": "MnHg", "space_group": "Pm-3m", "property": "orbital make-up of the electronic states", "method": {"name": "r²SCAN, with Löwdin's projections of the states", "program": "our DFT code", "known_error": "In our tests on 61 crystals, our DFT code and VASP agreed within 0.05 eV on a centre and 1 point on a share nine times in ten, but another choice of orbitals often changes a share by 10 to 60% of itself, and typically moves a centre by 0.1 eV, or by 0.3 for an early metal's d and 0.7 for a metal's p."}, "notes": ["Our DFT code projects the states on free atoms' orbitals, made orthogonal by Löwdin's method, and our own script averages over energy, so counts and shares are approximate.", "A shell's centre is the mean energy of the middle 80% of its filled states, over all its element's atoms, and its marks are the means around their 10% and 90% points. Its count includes its share of the bonds, so a formally empty shell has one too.", "Energies are from the Fermi level, and states are counted down to −12 eV, or −17 for Hg 5d. A shell may have gaps between its marks, so its centre is a mean and needn't be a level. Weight in a distant band can pull a mark far out, and the centre too.", "Densities of states are of both spins, and are converged to about 5%, except beside narrow peaks and in dips. Those at the Fermi level are averaged over about 0.1 eV, so beside a steep edge they take in its tail.", "These states are calculated without spin–orbit coupling, which would split Hg 5d.", "The remaining notes are on the crystal's structure and ground state.", "r²SCAN can give a metal moments that are too large, or that the real one lacks, and can choose the wrong order.", "r²SCAN's large moments on Mn made several metals' volumes over 5% too large in our tests."], "caution": "Some of these results are doubtful; see the notes after them.", "values": {"filled_shells": {"Mn 3d": {"electrons_per_atom": 5.6, "centre_eV": -3.65, "lower_mark_eV": -5.1, "upper_mark_eV": -1.7}, "Hg 5d": {"electrons_per_atom": 9.9, "centre_eV": -8.12, "lower_mark_eV": -8.7, "upper_mark_eV": -7.2}}, "states_at_the_fermi_level_per_eV_per_atom": 0.46, "mean_states_per_eV_per_atom_in_ranges_from_the_fermi_level": {"−1.5 to 0 eV": 0.41, "−0.3 to 0 eV": 0.48, "0 to 0.3 eV": 0.46, "0 to 1.5 eV": 0.93}, "shares_at_the_fermi_level_percent": {"Mn 3d": 56, "Hg 5d": 2, "the rest": 43}, "states_at_the_fermi_level_per_eV_per_atom_of_its_element": {"Mn 3d": 0.51, "Hg 5d": 0.016}}, "structure": {"cell": {"a": 3.317}, "sites": [["Mn", "1a", 0, 0, 0], ["Hg", "1b", 0.5, 0.5, 0.5]], "relaxed_in": "r²SCAN", "starting_structure": "a measured one from the Crystallography Open Database"}, "ground_state": {"method": "r²SCAN", "program": "our DFT code", "energy_above_hull_meV_per_atom": 41, "magnetic_order": "antiferromagnetic"}, "notes_on_the_results": {"notes": ["Within 1.5 eV of the Fermi level the density of states, per eV and atom and averaged over about 0.1 eV, is highest (2.89) at +1.40 eV. Within 1.5 eV of the Fermi level it is lowest (0.36) at −1.35 eV.", "The rest of the states lies in shells that aren't named, such as most elements' outer s, or in no orbital, as between the atoms. At the Fermi level it is so large that the named shells are a poor description. Most metals' empty p shells aren't projected on, so their neighbours' counts and shares take in part of that weight."]}, "run_times": {"this_property": ["Our DFT code, r²SCAN single point with density of states (4 atoms, 9×9×9 k-mesh, 17×17×17 k-mesh for the density of states, spin-polarised): 14 s on 4 vCPUs (AMD EPYC)."]}}